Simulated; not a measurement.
{"formula": "CaV2B6", "space_group": "Immm", "property": "plasma frequency and Fermi velocity", "method": {"name": "r²SCAN", "program": "The DFT code and BoltzTraP2 26.3.1", "known_error": "In our tests on 28 metals, its plasma frequencies missed the measured ones by 13% in the median and were mostly too high, most of all in the magnets Fe and FeSn, at 1.7 and 2.6 times the measured."}, "notes": ["BoltzTraP2 interpolated the bands from 372 irreducible k-points. The sums over the Fermi surface are at 300 K, without spin–orbit coupling. The plasma frequency is Drude's, unscreened. All electrons are taken to have one mean free path λ, which isn't calculated. Correlations that make electrons heavier are left out."], "structure": {"cell": {"a": 3.088, "b": 6.795, "c": 8.278}, "sites": [["Ca", "2a", 0, 0, 0], ["V", "4j", 0.5, 0, 0.3428], ["B", "4h", 0, 0.1342, 0.5], ["B", "8l", 0, 0.2331, 0.3008]], "relaxed_in": "r²SCAN", "starting_structure": "a calculated one from the Alexandria database"}, "values": {"plasma_frequency_eV": 3.73, "rms_fermi_velocity_1e5_m_per_s": 3.95, "resistivity_times_mean_free_path_1e-16_ohm_m2": 15.3, "lowest_plasma_frequency_eV": 3.62, "highest_plasma_frequency_eV": 3.93, "resistivity_times_mean_free_path_along_best_axis_1e-16_ohm_m2": 14.4, "resistivity_times_mean_free_path_along_worst_axis_1e-16_ohm_m2": 17.1}, "ground_state": {"method": "r²SCAN", "program": "dft", "energy_above_hull_meV_per_atom": 52, "magnetic_order": "none"}, "notes_on_the_results": {"notes": ["The plasma frequency is 3.93 eV along b, 3.63 along a and 3.62 along c, with a root mean square of 3.73. On their own k-mesh, these sums have 0.33 states per eV and atom at the Fermi level.", "The resistivity times λ is 14.4 × 10⁻¹⁶ Ω m² along b, 14.7 along a and 17.1 along c, with a harmonic mean of 15.3."]}, "run_times": {"this_property": ["r²SCAN single point with band energies (9 atoms, 640 k-points, bands at 154 k-points): 15 s on 4 vCPUs (AMD EPYC).", "r²SCAN single point with band energies, 2 runs (9 atoms, 640 k-points): 7 s (bands at 372 k-points) and 11 s (bands at 320 k-points) on 16 vCPUs.", "BoltzTraP2, band interpolation and Boltzmann transport, 2 runs (9 atoms, 4 bands): 4 s (154 irreducible k-points) and 4 s (372 irreducible k-points) on 4 vCPUs (AMD EPYC).", "Together these used 6.3 vCPU-minutes."]}}